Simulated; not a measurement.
{"formula": "InTe", "space_group": "C2/m", "property": "Bader charges", "method": {"name": "r²SCAN+rVV10, with Bader's analysis of the density", "program": "our DFT code", "known_error": "In our tests on over 100 crystals, our DFT code's and VASP's mean charges of an element differed by 0.01 e in the median, and by about 0.3 e at most, in perchlorates, where our DFT code's match a calculation with all the electrons."}, "notes": ["Sites are numbered by element in the order of the structure's list, and are given only where an element's atoms differ by 0.05 e or more.", "A Bader charge is not an oxidation state: in a salt it's usually smaller, and in an alloy it also counts how the atoms share the space.", "Our own script averages the atoms' charges, and gives any maximum of the density on a bond between two like atoms of a non-metal or metalloid to those atoms.", "The values leave out spin–orbit coupling.", "The remaining notes are on the crystal's structure and ground state.", "Without spin–orbit coupling, a narrow gap in r²SCAN+rVV10 of a compound of Sb, Te, Hg or Tl can be too wide as well as too narrow."], "caution": "The crystal's structure or ground state is in some doubt; see the notes after the results.", "structure": {"cell": {"a": 18.345, "b": 4.315, "c": 10.98, "beta": 101.54}, "sites": [["In", "4i", 0.0669, 0, 0.0871], ["In", "4i", 0.2505, 0, 0.7025], ["In", "4i", 0.3643, 0, 0.5705], ["Te", "4i", 0.0386, 0, 0.3359], ["Te", "4i", 0.3368, 0, 0.949], ["Te", "4i", 0.3519, 0, 0.3095]], "relaxed_in": "r²SCAN+rVV10", "starting_structure": "a calculated one from the Alexandria database"}, "values": {"mean_charges_e": {"In": 0.57, "Te": -0.57}, "charges_of_unlike_sites_e": {"Te1": -0.59, "Te2": -0.59, "Te3": -0.53}, "mean_basin_volumes_Å3": {"In": 26.7, "Te": 44.2}}, "ground_state": {"method": "r²SCAN+rVV10", "program": "our DFT code", "energy_above_hull_meV_per_atom": 6, "magnetic_order": "none"}, "notes_on_the_results": {"notes": ["The remaining notes are on the crystal's structure and ground state.", "The crystal lies 6 meV per atom above another structure of this formula, one built by analogy with a form of InSe, in space group R3m."]}, "run_times": {"this_property": ["Our DFT code, r²SCAN+rVV10 single point with Bader charges (12 atoms, 108 k-points): 18 s on 16 vCPUs (AMD EPYC)."]}}